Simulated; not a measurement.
{"formula": "Na3Sc2TiS6", "space_group": "C2/m", "property": "refractive index and optical absorption", "method": {"name": "r²SCAN by independent particles, moved to HSE06's gap, without excitons, local fields, phonons or spin–orbit coupling", "program": "dft", "known_error": "We have no test on magnets, and in our tests on 54 other crystals with direct gaps over 1.2 eV, it missed the refractive index measured below the gap by 3% on average."}, "notes": ["HSE06 can hold up moments and open a false gap in a compound that is really a metal, as many with one d electron or a mixed valence are.", "The onsets share the error of HSE06's gap. In our tests on 44 magnetic insulators of 3d metals, HSE06 missed the measured gap, mostly an edge of absorption, by 0.7 eV on average, and was usually too wide.", "The remaining notes are on the crystal's structure and ground state.", "r²SCAN can choose the wrong magnetic order, or give one to a crystal that really has none."], "caution": "Some of these results are doubtful; see the notes after them.", "values": {"refractive_index_at_long_wavelengths": 2.33, "electronic_permittivity": 5.43, "refractive_index_at_589_nm": 2.53, "refractive_index_at_589_nm_by_polarisation": {"nearly perpendicular to the ab plane": 2.33, "at 41° from b": 2.61, "at 42° from a": 2.64}, "birefringence_at_long_wavelengths": 0.208, "birefringence_at_589_nm": 0.307, "abbe_number": null, "onset_of_direct_absorption_at_1_per_μm_eV": 2.11, "onset_above_band_gap_eV": 0.17, "onset_of_direct_absorption_at_10_per_μm_eV": 2.78, "direct_absorption_at_589_nm_per_μm": 0.99, "efficiency_of_an_ideal_solar_cell_0.5_μm_thick_by_direct_absorption_percent": 18.6}, "structure": {"cell": {"a": 6.434, "b": 11.162, "c": 6.898, "beta": 107.88}, "sites": [["Na", "2a", 0, 0, 0], ["Na", "4g", 0, 0.3325, 0], ["Sc", "4h", 0, 0.1691, 0.5], ["Ti", "2d", 0, 0.5, 0.5], ["S", "4i", 0.247, 0, 0.7124], ["S", "8j", 0.237, 0.3363, 0.717]], "relaxed_in": "r²SCAN", "starting_structure": "a calculated one from the Alexandria database"}, "ground_state": {"method": "r²SCAN", "program": "dft", "energy_above_hull_meV_per_atom": 13, "magnetic_order": "antiferromagnetic"}, "notes_on_the_results": {"notes": ["Every transition is moved up by 1.45 eV, which makes the least direct gap 1.95 eV, as in HSE06. That is also its band gap, to within 0.02 eV.", "The transition across r²SCAN's least direct gap is forbidden or nearly so: its Kane energy 2|p|²/m is under 0.01 eV. The first transition at that point whose mean Kane energy is 1 eV or more lies 2.50 eV higher.", "Some polarisation reaches 1 per μm at 2.01 eV, and each has done so by 2.48 eV. But they don't all reach it at once until 3.19 eV.", "Up to 9 eV, the mean ε₂, smoothed by 0.1 eV, has peaks of 1.1 at 2.8 eV, 1.2 at 3.3 eV, 5.6 at 4.6 eV and 9.0 at 6.5 eV.", "Light of 589 nm lies above the direct gap, so the index there is the real part of a complex one, which we haven't tested and which can change fast with the wavelength. The mean index rises by 0.1461 from 656 to 486 nm, for an Abbe number of 10.5, which doesn't count, since the crystal absorbs at or near those wavelengths.", "Sunlight (AM1.5G) offers 16.1 mA/cm² above the band gap of 1.93 eV, of which a film 500 nm thick on a mirror, with no reflection at its front, absorbs 12.5. With only the radiative loss of a perfect absorber with that gap, a film's efficiency would be 18.6%. That is as uncertain as the absorption near the edge.", "The shift exceeds the gap that it corrects, so the strength of the absorption near the edge is uncertain. Where that absorption is strong, the index is uncertain too, even at long wavelengths. In a magnet one shift for all transitions is crude, and those within an ion's own shell, which colour many such crystals, are missing. Its magnetic order, with its orbitals, has less symmetry than the given structure, and so adds to any difference between polarisations. Domains, or warmth, would average that part out.", "The remaining notes are on the crystal's structure and ground state.", "Without a U, the gap in r²SCAN of a compound with moments on an open d shell can be several times too narrow."]}, "run_times": {"this_property": ["HSE06 single point with band energies (24 atoms, 18 k-points, bands at 7 k-points, spin-polarised): 99 s on 16 vCPUs (Intel Xeon).", "r²SCAN single point with independent-particle optics (24 atoms, 90 k-points, 218 bands, k·p interpolation between the k-points, spin-polarised): 3.4 min on 16 vCPUs (Intel Xeon).", "r²SCAN single point with independent-particle optics (24 atoms, 90 k-points, 1 k-point for the optics, 64 empty bands, spin-polarised): 2.2 min on 16 vCPUs (Intel Xeon).", "Together these used 1.9 vCPU-hours."]}}